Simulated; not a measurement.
{"formula": "SrTi2Sb2O", "space_group": "P4/mmm", "property": "orbital make-up of the electronic states", "method": {"name": "r²SCAN, with Löwdin's projections of the states", "program": "our DFT code", "known_error": "In our tests on 61 crystals, our DFT code and VASP agreed within 0.05 eV on a centre and 1 point on a share nine times in ten, but another choice of orbitals often changes a share by 10 to 60% of itself, and typically moves a centre by 0.1 eV, or by 0.3 for an early metal's d and 0.7 for a metal's p."}, "notes": ["Our DFT code projects the states on free atoms' orbitals, made orthogonal by Löwdin's method, and our own script averages over energy, so counts and shares are approximate.", "A shell's centre is the mean energy of the middle 80% of its filled states, over all its element's atoms, and its marks are the means around their 10% and 90% points. Its count includes its share of the bonds, so a formally empty shell has one too.", "What a shell has below the lowest energy that is counted, as in the 2s bands of N, O and F, is left out, so its count can be short.", "Energies are from the Fermi level, and states are counted down to −12 eV, or −17 for Sb 5s. A shell may have gaps between its marks, so its centre is a mean and needn't be a level. Weight in a distant band can pull a mark far out, and the centre too.", "Densities of states are of both spins, and are converged to about 5%, except beside narrow peaks and in dips. Those at the Fermi level are averaged over about 0.1 eV, so beside a steep edge they take in its tail.", "The rest of the states lies in shells that aren't named, such as most elements' outer s, or in no orbital, as between the atoms. Most metals' empty p shells aren't projected on, so their neighbours' counts and shares take in part of that weight.", "The empty d shell of Sr is projected on for the shares, and not for the counts.", "The d shell of Sr is wide enough to take in part of the neighbours' states, so its weight at the Fermi level can be too high.", "These states are calculated without spin–orbit coupling, which would split Sb 5p.", "The remaining notes are on the crystal's structure and ground state.", "r²SCAN can give a metal moments that are too large, or that the real one lacks, and can choose the wrong order."], "caution": "The crystal's structure or ground state is in some doubt; see the notes after the results.", "structure": {"cell": {"a": 4.089, "c": 7.959}, "sites": [["Sr", "1a", 0, 0, 0], ["Ti", "2e", 0, 0.5, 0.5], ["Sb", "2h", 0.5, 0.5, 0.2455], ["O", "1b", 0, 0, 0.5]], "relaxed_in": "r²SCAN", "starting_structure": "a calculated one, made by putting other elements into a structure from the Materials Project or the Crystallography Open Database and relaxing it with the learned potential PET-OMat"}, "values": {"filled_shells": {"Ti 3d": {"electrons_per_atom": 2.7, "centre_eV": -2.43, "lower_mark_eV": -6.8, "upper_mark_eV": -0.3}, "Sb 5s": {"electrons_per_atom": 1.7, "centre_eV": -9.5, "lower_mark_eV": -10.1, "upper_mark_eV": -6.5}, "Sb 5p": {"electrons_per_atom": 4.2, "centre_eV": -2.59, "lower_mark_eV": -4.2, "upper_mark_eV": -0.9}, "O 2p": {"electrons_per_atom": 4.9, "centre_eV": -6.13, "lower_mark_eV": -7.2, "upper_mark_eV": -4.6}}, "states_at_the_fermi_level_per_eV_per_atom": 0.1, "mean_states_per_eV_per_atom_in_ranges_from_the_fermi_level": {"−1.5 to 0 eV": 0.42, "−0.3 to 0 eV": 0.48, "0 to 0.3 eV": 0.23, "0 to 1.5 eV": 0.78}, "shares_at_the_fermi_level_percent": {"Ti 3d": 47, "Sb 5p": 41, "Sr 4d": 5, "O 2p": 3, "the rest": 3}, "states_at_the_fermi_level_per_eV_per_atom_of_its_element": {"Sr 4d": 0.031, "Ti 3d": 0.14, "Sb 5s": 0.001, "Sb 5p": 0.13, "O 2p": 0.015}}, "ground_state": {"method": "r²SCAN", "program": "our DFT code", "energy_above_hull_meV_per_atom": 0, "magnetic_order": "antiferromagnetic"}, "notes_on_the_results": {"notes": ["Within 1.5 eV of the Fermi level the density of states, per eV and atom and averaged over about 0.1 eV, is highest (1.24) at +1.35 eV. Within 1.5 eV of the Fermi level it is lowest (0.096) at +0.05 eV.", "The remaining notes are on the crystal's structure and ground state.", "In its magnetic order, a distortion shifts atoms by up to 0.03 Å, which is averaged out in the structure that is given.", "The ground state's bands, in r²SCAN, touch or overlap only slightly, and that functional can close a real gap.", "Spin–orbit coupling takes the ground state's density of states at the Fermi level from 0.10 to 0.14 per eV per atom."]}, "run_times": {"this_property": ["Our DFT code, r²SCAN single point with density of states, 2 runs (24 atoms, 5×5×5 k-mesh, 9×9×9 k-mesh for the density of states, spin-polarised): 81 to 82 s each on 16 vCPUs (AMD EPYC).", "Of these, the runs added for the analysis of the shells (methods run: r²SCAN) used 22 vCPU-minutes.", "Of these, the runs added for the analysis of the Fermi level (methods run: r²SCAN) used 22 vCPU-minutes.", "A calculation may also rest on runs that weren't added for it."]}}